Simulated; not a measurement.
{"formula": "LiTlSrF6", "space_group": "P312", "property": "orbital make-up of the electronic states", "method": {"name": "r²SCAN, with Löwdin's projections of the states", "program": "our DFT code", "known_error": "In our tests on 61 crystals, our DFT code and VASP agreed within 0.05 eV on a centre and 1 point on a share nine times in ten, but another choice of orbitals often changes a share by 10 to 60% of itself, and typically moves a centre by 0.1 eV, or by 0.3 for an early metal's d and 0.7 for a metal's p."}, "notes": ["Our DFT code projects the states on free atoms' orbitals, made orthogonal by Löwdin's method, and our own script averages over energy, so counts and shares are approximate.", "A shell's centre is the mean energy of the middle 80% of its filled states, over all its element's atoms, and its marks are the means around their 10% and 90% points. Its count includes its share of the bonds, so a formally empty shell has one too.", "What a shell has below the lowest energy that is counted, as in the 2s bands of N, O and F, is left out, so its count can be short.", "Energies are from the valence-band top, and states are counted down to −12 eV, or −17 for Tl 6s. A shell may have gaps between its marks, so its centre is a mean and needn't be a level. Weight in a distant band can pull a mark far out, and the centre too.", "The shares of the highest filled and the lowest empty state are means over any states that are degenerate with them. Those within 0.3 eV can differ, since a flatter band nearby can outweigh that state.", "The rest of the states lies in shells that aren't named, such as most elements' outer s, or in no orbital, as between the atoms. Most metals' empty p shells aren't projected on, so their neighbours' counts and shares take in part of that weight.", "The empty d shell of Sr is projected on for the shares, and not for the counts.", "The d shell of Sr is wide enough to take in part of the neighbours' states, so its weight in the filled states can be too high.", "These states are calculated without spin–orbit coupling, which would split Tl 6p.", "The remaining notes are on the crystal's structure and ground state.", "The gap of a halide in r²SCAN is typically 25 to 35% too narrow, by our tests."], "values": {"filled_shells": {"Tl 6s": {"electrons_per_atom": 0.6, "centre_eV": -4.26, "lower_mark_eV": -4.3, "upper_mark_eV": -4.2}, "Tl 6p": {"electrons_per_atom": 0.5, "centre_eV": -2.2, "lower_mark_eV": -2.5, "upper_mark_eV": -1.4}, "F 2p": {"electrons_per_atom": 5.7, "centre_eV": -1.19, "lower_mark_eV": -2.7, "upper_mark_eV": -0.3}}, "shares_within_0.3_eV_of_the_valence_band_top_percent": {"F 2p": 90, "Sr 4d": 1, "the rest": 9}, "shares_within_0.3_eV_of_the_conduction_band_bottom_percent": {"Tl 6s": 42, "F 2p": 26, "the rest": 31}, "shares_of_the_highest_filled_state_percent": {"F 2p": 90, "the rest": 10}, "shares_of_the_lowest_empty_state_percent": {"Tl 6s": 39, "F 2p": 24, "the rest": 37}}, "structure": {"cell": {"a": 5.441, "c": 5.299}, "sites": [["Li", "1a", 0, 0, 0], ["Tl", "1c", "1/3", "2/3", 0], ["Sr", "1f", "2/3", "1/3", 0.5], ["F", "6l", 0.0145, 0.3168, 0.7798]], "relaxed_in": "r²SCAN", "starting_structure": "a calculated one from the Alexandria database"}, "ground_state": {"method": "r²SCAN", "program": "our DFT code", "energy_above_hull_meV_per_atom": 60, "magnetic_order": "none"}, "run_times": {"this_property": ["Our DFT code, r²SCAN single point with density of states, 2 runs (9 atoms, 180 k-points, 1,584-point k-mesh for the density of states): 13 to 19 s each on 16 vCPUs (Intel Xeon).", "Of these, the runs added for the analysis of the shells (methods run: r²SCAN) used 3.5 vCPU-minutes.", "Of these, the runs added for the analysis of the band edges (methods run: r²SCAN) used 5.1 vCPU-minutes.", "A calculation may also rest on runs that weren't added for it."]}}